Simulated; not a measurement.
{"material": "amorphous Hf₀.₇Y₀.₃O₁.₁₃N₀.₄₈ on monolayer WSe₂", "family": "amorphous insulators on monolayer channels", "design": {"channel": "WSe2", "host": "Hf", "guest": "Y", "share": 0.3, "nitrogen": 0.3}, "what": "one periodic stack of amorphous Hf₀.₇Y₀.₃O₁.₁₃N₀.₄₈ and monolayer WSe₂, with two interfaces", "formula": "Hf33W12Y14H8N24O55Se24", "method": "A stack is periodic, with one perfect trigonal prismatic sheet of 12 formula units between the two faces of a film of the insulator. The film was melted and quenched alone by the learned potential PET-MAD, with every mass set to 25 u, and four hydrogens on each face, which extra anions balance (two H₂O in an oxide). Restraints kept it within 21 Å, the anions apart, and each hydrogen on an anion near its face. That potential, with D3's dispersion, laid the sheet on the film and set the stack's height. Then r²SCAN+rVV10 relaxed its atoms for up to about eight steps at Γ, and r²SCAN at one other k-point lined up the sheet and the film's middle by the potentials at their atoms. The insulator's edges are medians over 6 cells of the glass alone, which PET-MAD quenched and r²SCAN relaxed. They are from PBE0 with 1/ε∞ of exact exchange, in one snapshot of PET-MAD's zero-point and 300 K vibrations. The sheet is cut from the 2H crystal, as r²SCAN+rVV10 relaxes that. Its edges are the free sheet's in HSE06, each moved as spin–orbit coupling moves r²SCAN's. The code is our DFT code, but for the crystal, the spin–orbit shifts and the glass's ε∞, which are VASP's.", "check_against_measurements": {"summary": "This method failed its check, against 20 barriers for holes by photoemission on MoS₂ and WS₂ of one or more layers. A change of insulator was 1.31 eV off (root mean square), where 0.5 was allowed and predicting no change gives 1.28. The values were 1.0 eV off, and the worst, one each of TiO₂ and ZnO, 2.5 eV. Three changes of channel on silica were 0.95 eV off, against 0.57. Six conduction edges by internal photoemission were from 0.4 eV too low to 1.4 eV too high. These figures are from before hydrogen was tethered to the anions in the melt. The channel's gap, which the barrier for electrons subtracts, is unchecked, as are the density, the permittivity and the bonds.", "properties": {}}, "caveats": ["The barriers rest on the dipoles of the film's faces, which the potential and the assumed amount of hydrogen set, and the standard errors leave that out. The potential feels no long-range field, and nothing keeps a film unpolarised. So a stack's barriers are for the film's middle, between faces whose own can differ by 2 eV. An insulator that is grown on a sheet may meet it quite differently, and its screening of the sheet's gap isn't included.", "A stack has a gap if r²SCAN gives it over 0.3 eV at its one k-point. The others are averaged in, and the mean is unsound if they are the majority.", "By our own rule, a cell is partly crystallised if its cations' strongest Bragg peak is over half a perfect crystal's. Glassy ones have 0.15 to 0.4 of it, and some lie between.", "The hybrid's gaps of these glasses can miss those of real films by about 2 eV either way. Silica's is 9.9 eV against a measured 8.9 (Afanas'ev and Stesmans, 2000).", "The quick quench leaves defects in some films, such as molecules of water, or silicon with under four anions."], "this_stack": {"electron_barrier_ev": 1.68, "hole_barrier_ev": 0.783, "r2scan_gap_at_one_k_point_ev": 1.547}, "mean_of_all_stacks": {"electron_barrier_ev": 1.476, "hole_barrier_ev": 0.987, "percent_with_a_gap": 100.0}, "partly_crystallised": false, "strongest_bragg_peak_of_the_cations": 0.26, "closest_pair_across_without_hydrogen": {"atoms": "Se–O", "angstrom": 2.69}, "hydrogens_on_no_anion": 0, "oxygens_with_two_or_more_hydrogens": 0, "quench_ps": 13.8, "structure_from_learned_potential": {"lattice_angstrom": [[11.424, 0.0, 0.0], [-5.712, 9.894, 0.0], [0.0, 0.0, 23.549]], "sites_fractional": [["W", 0.1698, 0.6751, 0.0563], ["Se", 0.834, 0.3408, 0.9837], ["Se", 0.837, 0.3425, 0.1247], ["W", 0.3335, 0.0072, 0.0571], ["Se", 0.0046, 0.6742, 0.9862], ["Se", 0.001, 0.6739, 0.1265], ["W", 0.1697, 0.1744, 0.0547], ["Se", 0.8347, 0.8406, 0.9856], ["Se", 0.8322, 0.839, 0.1238], ["W", 0.3357, 0.5073, 0.0552], ["Se", 0.0027, 0.1747, 0.9834], ["Se", 0.0017, 0.1752, 0.1227], ["W", 0.5012, 0.8403, 0.0559], ["Se", 0.1707, 0.5104, 0.9841], ["Se", 0.1681, 0.5062, 0.1257], ["W", 0.501, 0.3419, 0.0559], ["Se", 0.1695, 0.007, 0.9849], ["Se", 0.1662, 0.0081, 0.127], ["W", 0.6654, 0.6713, 0.0545], ["Se", 0.3359, 0.3411, 0.9842], ["Se", 0.334, 0.3405, 0.1263], ["W", 0.8344, 0.0085, 0.054], ["Se", 0.5007, 0.674, 0.9845], ["Se", 0.5017, 0.6734, 0.126], ["W", 0.6691, 0.1749, 0.0557], ["Se", 0.3351, 0.8429, 0.9864], ["Se", 0.3356, 0.841, 0.1273], ["W", 0.8348, 0.5078, 0.0551], ["Se", 0.4999, 0.1743, 0.9871], ["Se", 0.5026, 0.1752, 0.1264], ["W", 0.003, 0.8413, 0.0557], ["Se", 0.667, 0.5055, 0.9842], ["Se", 0.6688, 0.5082, 0.1265], ["W", 0.0025, 0.3426, 0.0536], ["Se", 0.6658, 0.0074, 0.9842], ["Se", 0.6704, 0.0085, 0.1258], ["N", 0.4499, 0.0726, 0.6824], ["O", 0.6539, 0.8897, 0.2582], ["O", 0.6008, 0.8383, 0.7111], ["O", 0.9423, 0.026, 0.576], ["Hf", 0.9604, 0.4078, 0.4161], ["O", 0.7215, 0.1875, 0.2563], ["O", 0.2432, 0.3558, 0.8164], ["Y", 0.1673, 0.8259, 0.7866], ["Hf", 0.6591, 0.5495, 0.5195], ["Hf", 0.8619, 0.3164, 0.6608], ["Hf", 0.5191, 0.9133, 0.842], ["O", 0.6204, 0.0437, 0.7642], ["Hf", 0.0109, 0.1426, 0.6491], ["Hf", 0.5516, 0.8473, 0.3265], ["N", 0.5019, 0.9055, 0.6062], ["O", 0.8392, 0.3446, 0.3478], ["O", 0.9437, 0.8521, 0.3885], ["O", 0.0599, 0.2979, 0.4038], ["O", 0.1027, 0.6356, 0.8297], ["O", 0.5276, 0.5972, 0.8216], ["O", 0.5916, 0.694, 0.5676], ["O", 0.5047, 0.3384, 0.8362], ["O", 0.6145, 0.4942, 0.7465], ["Y", 0.6193, 0.2186, 0.3328], ["O", 0.9341, 0.9941, 0.2202], ["Hf", 0.8134, 0.8633, 0.4476], ["Y", 0.8946, 0.3901, 0.2555], ["N", 0.3833, 0.4117, 0.4262], ["O", 0.5347, 0.0051, 0.3628], ["Y", 0.592, 0.2307, 0.7829], ["O", 0.2656, 0.9717, 0.59], ["Hf", 0.7836, 0.8216, 0.5974], ["Y", 0.2945, 0.5791, 0.821], ["N", 0.6723, 0.6472, 0.4344], ["O", 0.3719, 0.8422, 0.7804], ["O", 0.1922, 0.1488, 0.6113], ["Hf", 0.1081, 0.4581, 0.5672], ["O", 0.2505, 0.4007, 0.3063], ["Hf", 0.1048, 0.984, 0.5533], ["O", 0.0985, 0.8571, 0.4944], ["Hf", 0.3266, 0.3557, 0.6012], ["Hf", 0.9239, 0.1452, 0.5119], ["O", 0.9963, 0.4708, 0.5006], ["O", 0.6176, 0.4133, 0.334], ["Hf", 0.9206, 0.805, 0.7073], ["Hf", 0.2197, 0.5325, 0.6874], ["Hf", 0.8209, 0.0699, 0.2447], ["O", 0.08, 0.5635, 0.2918], ["Hf", 0.133, 0.981, 0.4194], ["O", 0.4608, 0.6422, 0.3462], ["O", 0.9057, 0.2508, 0.5819], ["O", 0.144, 0.3478, 0.6443], ["N", 0.1699, 0.1295, 0.3543], ["O", 0.8259, 0.773, 0.5211], ["Hf", 0.4643, 0.9046, 0.7006], ["O", 0.6602, 0.869, 0.4001], ["O", 0.525, 0.0906, 0.8613], ["O", 0.8607, 0.9479, 0.6738], ["Hf", 0.4847, 0.6185, 0.4274], ["N", 0.4777, 0.3845, 0.5454], ["O", 0.4454, 0.7476, 0.4778], ["O", 0.1013, 0.9533, 0.8352], ["Hf", 0.4047, 0.3712, 0.7709], ["N", 0.0858, 0.4473, 0.7548], ["O", 0.2191, 0.6751, 0.5524], ["Y", 0.1434, 0.703, 0.4668], ["O", 0.1785, 0.5643, 0.4005], ["N", 0.2056, 0.8519, 0.3922], ["N", 0.4184, 0.131, 0.2734], ["Hf", 0.4759, 0.253, 0.4732], ["N", 0.14, 0.3112, 0.5262], ["Y", 0.9654, 0.9076, 0.2933], ["O", 0.2771, 0.7357, 0.6805], ["O", 0.1238, 0.1571, 0.7191], ["Y", 0.1146, 0.736, 0.6321], ["N", 0.9285, 0.1134, 0.8206], ["O", 0.1374, 0.9231, 0.7066], ["O", 0.7678, 0.3705, 0.7171], ["O", 0.4016, 0.7445, 0.8791], ["N", 0.0076, 0.049, 0.4658], ["Y", 0.6027, 0.0019, 0.4574], ["O", 0.8845, 0.0563, 0.3224], ["Hf", 0.0678, 0.2602, 0.7708], ["O", 0.2592, 0.1313, 0.484], ["O", 0.979, 0.8303, 0.613], ["N", 0.9986, 0.2747, 0.2508], ["Y", 0.646, 0.4363, 0.657], ["N", 0.8936, 0.1819, 0.7063], ["Hf", 0.3271, 0.9357, 0.3249], ["N", 0.8593, 0.659, 0.3053], ["Hf", 0.5967, 0.6676, 0.7418], ["N", 0.3822, 0.5537, 0.7306], ["N", 0.3542, 0.782, 0.3006], ["O", 0.6781, 0.2544, 0.616], ["Hf", 0.043, 0.695, 0.3349], ["O", 0.6886, 0.9121, 0.8387], ["N", 0.4134, 0.3338, 0.6725], ["N", 0.6768, 0.4148, 0.4618], ["O", 0.7441, 0.9637, 0.5043], ["Hf", 0.9484, 0.511, 0.7792], ["O", 0.8704, 0.705, 0.8757], ["Y", 0.7642, 0.3334, 0.531], ["Hf", 0.7521, 0.5455, 0.39], ["O", 0.767, 0.5153, 0.575], ["Hf", 0.0699, 0.2264, 0.3288], ["N", 0.8038, 0.8148, 0.7712], ["O", 0.7311, 0.6803, 0.6637], ["O", 0.779, 0.4136, 0.8265], ["O", 0.1417, 0.8753, 0.286], ["O", 0.4402, 0.1801, 0.392], ["Y", 0.8846, 0.9018, 0.8551], ["Hf", 0.4317, 0.73, 0.5635], ["N", 0.9761, 0.6701, 0.7318], ["Hf", 0.4788, 0.0659, 0.5939], ["N", 0.5418, 0.1345, 0.5097], ["Y", 0.6762, 0.5301, 0.8451], ["O", 0.3196, 0.5438, 0.6001], ["N", 0.0257, 0.503, 0.6361], ["Hf", 0.2552, 0.5792, 0.3244], ["O", 0.3534, 0.1708, 0.7665], ["Hf", 0.294, 0.1147, 0.687], ["Hf", 0.1961, 0.2655, 0.4547], ["Y", 0.3931, 0.3205, 0.3409], ["O", 0.8194, 0.218, 0.4615], ["Hf", 0.7728, 0.9937, 0.7513], ["N", 0.9507, 0.5886, 0.4076], ["H", 0.4638, 0.1333, 0.2355], ["H", 0.7916, 0.6152, 0.2731], ["H", 0.0795, 0.3146, 0.2241], ["H", 0.3274, 0.1182, 0.2601], ["H", 0.4948, 0.1233, 0.8927], ["H", 0.8772, 0.1364, 0.8499], ["H", 0.165, 0.0464, 0.8255], ["H", 0.9383, 0.6928, 0.8948]]}, "structure_after_r2scan": {"lattice_angstrom": [[11.424, 0.0, 0.0], [-5.712, 9.894, 0.0], [0.0, 0.0, 23.549]], "sites_fractional": [["W", 0.1839, 0.6862, 0.0556], ["Se", 0.8496, 0.3524, 0.9835], ["Se", 0.8523, 0.3548, 0.1247], ["W", 0.3491, 0.0189, 0.057], ["Se", 0.0192, 0.6866, 0.984], ["Se", 0.0165, 0.6859, 0.1264], ["W", 0.1835, 0.1852, 0.0545], ["Se", 0.8492, 0.8527, 0.9849], ["Se", 0.8474, 0.8495, 0.124], ["W", 0.3503, 0.5195, 0.0548], ["Se", 0.0178, 0.1859, 0.9828], ["Se", 0.0172, 0.1858, 0.124], ["W", 0.5162, 0.8513, 0.0558], ["Se", 0.1849, 0.5212, 0.9833], ["Se", 0.1834, 0.5184, 0.126], ["W", 0.5158, 0.3525, 0.0559], ["Se", 0.1849, 0.0188, 0.984], ["Se", 0.1811, 0.0189, 0.127], ["W", 0.6803, 0.6832, 0.0541], ["Se", 0.3505, 0.3526, 0.9838], ["Se", 0.3485, 0.3519, 0.1263], ["W", 0.8501, 0.0199, 0.0544], ["Se", 0.5155, 0.6862, 0.9836], ["Se", 0.5166, 0.6845, 0.1265], ["W", 0.6836, 0.1861, 0.0554], ["Se", 0.3501, 0.8544, 0.9855], ["Se", 0.35, 0.8517, 0.1276], ["W", 0.8508, 0.5209, 0.0541], ["Se", 0.5153, 0.1858, 0.9861], ["Se", 0.5178, 0.1867, 0.1268], ["W", 0.0174, 0.8521, 0.0548], ["Se", 0.6805, 0.516, 0.9838], ["Se", 0.684, 0.5199, 0.126], ["W", 0.0183, 0.3532, 0.0538], ["Se", 0.681, 0.0188, 0.9841], ["Se", 0.6853, 0.0199, 0.1261], ["N", 0.4496, 0.0642, 0.6837], ["O", 0.6455, 0.8867, 0.2572], ["O", 0.6018, 0.8345, 0.7092], ["O", 0.9329, 0.0258, 0.5784], ["Hf", 0.9577, 0.4047, 0.4173], ["O", 0.7163, 0.1841, 0.2566], ["O", 0.2451, 0.3495, 0.8173], ["Y", 0.1651, 0.8214, 0.7831], ["Hf", 0.6557, 0.5491, 0.5192], ["Hf", 0.8536, 0.3094, 0.6602], ["Hf", 0.5144, 0.9071, 0.8427], ["O", 0.6146, 0.0345, 0.7642], ["Hf", 0.0107, 0.1432, 0.6523], ["Hf", 0.545, 0.8444, 0.3262], ["N", 0.4987, 0.9007, 0.6062], ["O", 0.8383, 0.341, 0.3482], ["O", 0.9413, 0.8529, 0.3902], ["O", 0.0556, 0.2916, 0.4062], ["O", 0.054, 0.6464, 0.8344], ["O", 0.5274, 0.6025, 0.8211], ["O", 0.588, 0.6932, 0.5657], ["O", 0.4967, 0.3307, 0.8331], ["O", 0.6042, 0.4852, 0.7446], ["Y", 0.6172, 0.2198, 0.3341], ["O", 0.929, 0.9919, 0.2212], ["Hf", 0.8085, 0.861, 0.4482], ["Y", 0.8906, 0.386, 0.2571], ["N", 0.3791, 0.4142, 0.4241], ["O", 0.5332, 0.0046, 0.3623], ["Y", 0.5824, 0.2194, 0.7793], ["O", 0.2686, 0.9862, 0.5939], ["Hf", 0.7789, 0.8227, 0.5981], ["Y", 0.3166, 0.5739, 0.8224], ["N", 0.6699, 0.6468, 0.4352], ["O", 0.3677, 0.8216, 0.7817], ["O", 0.1828, 0.1475, 0.6116], ["Hf", 0.1048, 0.4572, 0.5692], ["O", 0.243, 0.3945, 0.3056], ["Hf", 0.0958, 0.9839, 0.5531], ["O", 0.1033, 0.8583, 0.497], ["Hf", 0.3218, 0.3546, 0.6003], ["Hf", 0.921, 0.1444, 0.513], ["O", 0.9932, 0.4685, 0.5012], ["O", 0.6171, 0.4144, 0.3343], ["Hf", 0.9159, 0.8004, 0.7067], ["Hf", 0.2132, 0.5305, 0.6914], ["Hf", 0.8152, 0.066, 0.2476], ["O", 0.0776, 0.5608, 0.2895], ["Hf", 0.1305, 0.9797, 0.4215], ["O", 0.4558, 0.6392, 0.3443], ["O", 0.9011, 0.2489, 0.5821], ["O", 0.1397, 0.349, 0.6459], ["N", 0.1674, 0.1281, 0.3558], ["O", 0.8241, 0.7751, 0.5222], ["Hf", 0.4605, 0.8952, 0.7007], ["O", 0.6497, 0.8596, 0.4005], ["O", 0.5131, 0.0813, 0.8603], ["O", 0.862, 0.9501, 0.6773], ["Hf", 0.4825, 0.6209, 0.4263], ["N", 0.472, 0.3858, 0.5434], ["O", 0.4355, 0.7456, 0.4771], ["O", 0.0933, 0.9428, 0.8327], ["Hf", 0.3931, 0.353, 0.7667], ["N", 0.0965, 0.4591, 0.7646], ["O", 0.2127, 0.6721, 0.5543], ["Y", 0.1419, 0.7009, 0.4674], ["O", 0.1726, 0.5596, 0.3986], ["N", 0.2017, 0.8507, 0.393], ["N", 0.4175, 0.134, 0.2735], ["Hf", 0.4731, 0.2494, 0.4737], ["N", 0.1384, 0.3111, 0.5278], ["Y", 0.9648, 0.9047, 0.2944], ["O", 0.2687, 0.7319, 0.6815], ["O", 0.1306, 0.1685, 0.7218], ["Y", 0.1035, 0.7279, 0.6325], ["N", 0.9285, 0.1072, 0.8226], ["O", 0.1288, 0.9224, 0.7063], ["O", 0.7586, 0.3646, 0.7152], ["O", 0.401, 0.7421, 0.8834], ["N", 0.0077, 0.0452, 0.4708], ["Y", 0.599, 0.0002, 0.4566], ["O", 0.879, 0.0516, 0.3246], ["Hf", 0.0644, 0.2609, 0.7745], ["O", 0.2595, 0.1334, 0.4839], ["O", 0.9731, 0.8299, 0.613], ["N", 0.9928, 0.2696, 0.2512], ["Y", 0.6421, 0.4319, 0.6554], ["N", 0.8941, 0.1852, 0.7102], ["Hf", 0.3263, 0.9397, 0.3269], ["N", 0.8617, 0.6622, 0.3061], ["Hf", 0.5917, 0.6603, 0.7385], ["N", 0.3796, 0.5462, 0.7287], ["N", 0.3462, 0.7809, 0.304], ["O", 0.6705, 0.2498, 0.6146], ["Hf", 0.0465, 0.6932, 0.3349], ["O", 0.6862, 0.9096, 0.8392], ["N", 0.4097, 0.323, 0.6695], ["N", 0.6736, 0.4133, 0.4615], ["O", 0.742, 0.9642, 0.5027], ["Hf", 0.9415, 0.5085, 0.7781], ["O", 0.8558, 0.6921, 0.8838], ["Y", 0.7623, 0.3332, 0.5304], ["Hf", 0.7518, 0.547, 0.3903], ["O", 0.7638, 0.5141, 0.5744], ["Hf", 0.0654, 0.222, 0.3308], ["N", 0.7973, 0.803, 0.7716], ["O", 0.7248, 0.6778, 0.663], ["O", 0.7693, 0.4049, 0.8235], ["O", 0.1418, 0.8759, 0.2868], ["O", 0.4382, 0.1787, 0.3919], ["Y", 0.8782, 0.8892, 0.8544], ["Hf", 0.4258, 0.726, 0.5628], ["N", 0.9749, 0.6643, 0.7255], ["Hf", 0.479, 0.0639, 0.5947], ["N", 0.5392, 0.1314, 0.5096], ["Y", 0.6699, 0.5231, 0.8406], ["O", 0.3164, 0.5412, 0.6001], ["N", 0.0176, 0.4962, 0.6382], ["Hf", 0.251, 0.5748, 0.3231], ["O", 0.3503, 0.1567, 0.7632], ["Hf", 0.2901, 0.1045, 0.6819], ["Hf", 0.1968, 0.2671, 0.4564], ["Y", 0.3908, 0.3211, 0.3403], ["O", 0.816, 0.2171, 0.4616], ["Hf", 0.7692, 0.99, 0.7526], ["N", 0.9495, 0.5869, 0.4076], ["H", 0.4686, 0.1372, 0.2373], ["H", 0.7982, 0.613, 0.273], ["H", 0.0801, 0.3149, 0.2283], ["H", 0.3268, 0.1173, 0.2582], ["H", 0.4748, 0.1178, 0.8865], ["H", 0.8691, 0.1178, 0.8522], ["H", 0.1523, 0.0357, 0.8207], ["H", 0.9322, 0.6789, 0.8734]]}, "definitions": "The barrier for holes is the channel's valence edge less the insulator's, and that for electrons is the insulator's conduction edge less the channel's. By our own rule, the glass's valence edge passes over one filled level for every 20 anions, which in oxides usually puts it 0.2 to 0.7 eV under the highest, and with nitrogen can put it further. Its conduction edge passes over up to as many empty levels that are spread over fewer than ten atoms.", "run_times": ["r²SCAN and HSE06 on the channel in our DFT code, 2 runs (3 to 12 atoms): 24 to 45 s each on 16 vCPUs (AMD EPYC, Intel Xeon).", "melt, quench and vibrations of the glass with PET-MAD, 6 runs (104 atoms): 1,529 to 2,790 s each on 4 vCPUs (AMD EPYC).", "r²SCAN relaxation of the glass in our DFT code, 6 runs (104 atoms): 143 to 904 s each on 16 vCPUs (AMD EPYC, Intel Xeon).", "levels of the glass in our DFT code, once with HSE06 and twice with dielectric-dependent PBE0, 6 runs (104 atoms): 432 to 828 s each on 16 vCPUs (AMD EPYC, Intel Xeon).", "melt and quench of the film with PET-MAD, 16 runs (134 atoms): 1,832 to 3,941 s each on 4 vCPUs (AMD EPYC).", "relaxation of the sheet on the film with PET-MAD and D3, 16 runs (170 atoms): 437 to 946 s each on 4 vCPUs (AMD EPYC).", "r²SCAN+rVV10 relaxation of the stack in our DFT code, 16 runs (170 atoms): 100 to 447 s each on 16 vCPUs (AMD EPYC, Intel Xeon)."]}